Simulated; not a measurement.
{"material": "amorphous SiO₂/largely crystalline HfO₂ with an oxide layer of 75% Li and 25% Th", "family": "dipole layers between amorphous silica and largely crystalline hafnia", "design": {"dopant": "Th", "codopant": "Li", "share": 75}, "added_cations_1e14_per_cm2": {"Li": 5.44, "Th": 1.81}, "method": "Learned potentials made this structure. NEP89 quenched the two films, and PET-MAD relaxed them, and then, with every mass set to 25 u, melted the middle of the stack at 5000 K, held it at 3200 K for 4.5 ps, cooled it to 1400 K in 9 ps and then to 100 K, and relaxed it. r²SCAN at 500 eV (PAW, Γ point, dipole correction) then relaxed it for up to 12 steps, towards 0.12 eV/Å. Atoms tagged 0 stayed where the potentials put them, and those tagged 2 moved as one body. The undoped stacks' and crystalline oxides' values were calculated beforehand in the DFT code, with the same PAW files. A threshold shift is the vacuum step of a blank, which is the same stack with a layer of HfO₂, less this stack's.", "check_against_measurements": "This method missed its check: for six elements, differences between mean shifts were 0.32 V off, where 0.25 was allowed and predicting no change gives 0.44. That supports a large change's direction, and not its size. The other quantities are unchecked. No measured shift was compared for Li. No measured shift was compared for Th.", "limits": "There is no silicon channel, gate metal or fixed charge, and the layer was put at the interface by hand. The potentials have no explicit long-range electrostatics. PET-MAD's energies favour large dipoles more than r²SCAN's do, so it probably exaggerates differences between layers. The slab's free faces can set its gap. The melt's height is fixed by an assumed volume for each oxide, which the added thickness mostly repeats.", "note": "This is one small glass. Its step scatters from glass to glass by 0.6 to 1.2 V, depending on the layer, so only the mean of many is a prediction. A state's shares are as the DFT code divides it among the atoms, and another division would give other shares.", "zero_of_the_shifts": "The blank only adds HfO₂ to HfO₂, which should shift nothing, yet its vacuum step lies 0.26 ± 0.05 V from that of the stack with no layer, for an unknown cause. So the zero of these shifts is unsure by about that much, and those from the blank were mostly more negative than the measured ones.", "threshold_shift_of_all_cells_V": {"mean": -0.895, "standard_error": 0.072, "cells": 128, "mean_from_the_stack_with_no_layer": -0.631}, "r2SCAN": {"vacuum_step_hafnia_less_silica_eV": -0.826, "slab_gap_eV": 4.141, "highest_filled_state_shares": {"Si": 0.0, "O": 0.96, "Hf": 0.03, "Li": 0.0, "Th": 0.0}, "lowest_empty_state_shares": {"Si": 0.0, "O": 0.41, "Hf": 0.58, "Li": 0.0, "Th": 0.0}, "threshold_shift_V": -0.969, "largest_force_left_eV_per_angstrom": 0.985, "dopants": {"Li": {"effective_coordination_number": 2.77, "oxygen_bond_angstrom": 1.955, "share_of_its_oxygens_on_Si": 0.56, "share_of_its_oxygens_on_Hf": 0.67}, "Th": {"effective_coordination_number": 5.93, "oxygen_bond_angstrom": 2.361, "share_of_its_oxygens_on_Si": 0.45, "share_of_its_oxygens_on_Hf": 0.55}}, "Si_O_Si_bridges": 43, "oxygens_on_one_Si": 10, "O_O_bonds": 0}, "structure_from_the_learned_potentials": {"cell_angstrom": [10.5, 10.5, 28.0], "elements": "Si O O Si O O Si O O O O O O O O O O O Si Si O Si O O O O Si Si O O Si O O Si Si O Si O Si Si O O O O Si Si O O O O O O O Si Si O O O Si Si Si O O Si O O O Si O O O Si O O O O Hf O O O O Hf O O O O Hf O O O O O O Hf O Hf O O Hf O O O O Hf Hf Hf Hf Hf O Hf Hf Hf Hf O Hf Hf Hf O Hf O O O O Hf O Hf O O O O O O O O O O Hf O O Hf O Hf O O Li O O Li Li Li O Li O Th O O Li Th O", "tags": "001001101000110110010000100110111011001001111000011011011100100101110101111211211112112222121222212212221121211121221122111221112212122211222112111111111111111", "positions_angstrom": [[9.808, 4.388, 6.061], [6.827, 3.411, 7.855], [9.488, 6.382, 12.076], [0.954, 9.727, 6.508], [6.502, 7.398, 5.512], [5.08, 6.839, 9.793], [2.96, 4.448, 9.244], [2.878, 5.903, 8.417], [8.457, 7.61, 9.839], [0.759, 0.532, 5.522], [5.803, 4.938, 6.064], [9.678, 7.114, 7.516], [5.995, 6.334, 12.171], [4.802, 1.344, 11.623], [9.866, 4.404, 7.676], [3.041, 8.353, 9.284], [1.532, 1.447, 14.03], [4.779, 7.23, 7.349], [6.358, 0.833, 6.496], [9.147, 1.768, 10.81], [8.28, 4.0, 5.666], [10.03, 7.358, 5.953], [0.396, 3.266, 5.568], [7.738, 0.859, 7.395], [6.203, 3.879, 10.469], [0.888, 8.255, 5.827], [6.811, 3.658, 6.258], [0.406, 6.449, 11.307], [2.794, 9.97, 11.347], [4.859, 0.7, 7.212], [0.02, 4.149, 9.131], [3.561, 7.562, 11.741], [7.961, 5.724, 14.117], [3.263, 0.778, 7.647], [5.794, 3.177, 9.057], [3.075, 4.572, 10.876], [3.914, 7.117, 8.692], [10.159, 9.804, 7.53], [6.161, 2.453, 11.409], [6.037, 6.415, 6.707], [4.265, 3.652, 8.674], [1.121, 3.668, 12.718], [6.013, 1.682, 9.607], [1.563, 3.667, 8.941], [5.141, 7.377, 11.325], [0.844, 1.93, 6.373], [7.196, 6.24, 7.866], [6.655, 10.052, 5.515], [10.175, 5.834, 5.386], [2.247, 1.913, 11.421], [0.181, 5.534, 9.994], [2.39, 1.992, 6.936], [0.951, 7.993, 10.899], [3.387, 0.929, 10.896], [7.415, 8.677, 5.909], [5.834, 8.887, 11.424], [9.584, 3.127, 10.016], [3.325, 0.9, 9.265], [9.21, 0.554, 8.042], [8.287, 7.394, 8.284], [1.138, 2.041, 12.595], [6.299, 2.237, 5.652], [8.869, 8.301, 5.265], [2.555, 8.469, 10.845], [10.222, 1.77, 7.573], [10.227, 1.459, 11.982], [7.681, 1.709, 11.484], [9.002, 6.83, 13.597], [7.6, 8.695, 7.552], [9.169, 0.499, 9.69], [2.43, 9.941, 7.176], [2.413, 4.651, 12.389], [5.17, 6.144, 16.33], [4.55, 9.82, 15.8], [4.239, 8.031, 17.856], [6.164, 9.057, 22.724], [5.718, 8.116, 16.377], [0.23, 5.943, 17.026], [2.666, 9.06, 22.726], [1.725, 0.802, 16.726], [10.147, 2.8, 18.359], [8.498, 9.686, 17.689], [5.816, 7.812, 14.394], [4.41, 6.654, 20.721], [8.449, 8.332, 13.298], [4.171, 4.042, 17.514], [4.409, 2.656, 22.297], [9.662, 6.618, 22.682], [0.912, 9.379, 20.912], [2.662, 3.805, 22.735], [9.575, 8.005, 18.338], [6.16, 1.364, 22.668], [4.294, 1.226, 17.419], [2.663, 10.494, 21.192], [0.904, 1.408, 20.712], [6.164, 10.495, 21.195], [4.408, 1.404, 20.712], [1.419, 3.865, 16.327], [9.664, 10.498, 21.198], [9.664, 9.062, 22.73], [9.689, 5.236, 19.193], [4.413, 9.377, 20.906], [7.913, 1.408, 20.716], [4.414, 7.91, 22.302], [6.026, 0.91, 16.106], [8.068, 2.858, 18.373], [0.91, 2.656, 22.302], [4.32, 2.586, 18.851], [6.157, 3.805, 22.725], [8.107, 6.226, 18.383], [0.004, 7.79, 16.409], [0.92, 4.493, 18.243], [7.915, 7.911, 22.303], [6.49, 9.797, 17.505], [6.16, 5.245, 21.201], [2.661, 5.246, 21.208], [3.169, 9.756, 17.289], [7.919, 4.513, 17.368], [0.913, 7.912, 22.307], [9.66, 1.366, 22.673], [6.202, 5.745, 19.068], [2.235, 2.788, 18.801], [10.277, 6.928, 14.579], [9.662, 5.248, 21.209], [7.916, 6.656, 20.72], [0.946, 1.252, 18.569], [9.717, 0.147, 19.024], [5.23, 2.606, 15.332], [7.913, 4.13, 20.915], [7.916, 9.379, 20.91], [2.496, 10.409, 19.104], [2.663, 6.617, 22.678], [6.241, 2.755, 19.097], [2.658, 1.363, 22.663], [0.912, 4.132, 20.92], [6.166, 6.615, 22.673], [6.679, 9.108, 13.297], [7.822, 1.399, 17.063], [4.408, 4.128, 20.91], [7.91, 2.659, 22.302], [9.66, 3.807, 22.734], [4.395, 5.957, 18.217], [7.627, 7.594, 16.931], [0.908, 6.659, 20.724], [0.315, 5.1, 15.332], [9.614, 9.651, 16.113], [6.791, 0.153, 14.446], [0.648, 7.977, 19.412], [6.129, 10.405, 10.111], [7.671, 6.15, 10.954], [6.159, 3.259, 12.84], [9.683, 8.932, 10.303], [3.467, 4.494, 13.608], [2.993, 2.643, 15.642], [1.761, 8.507, 16.69], [1.559, 6.035, 12.342], [0.482, 0.37, 15.318], [5.848, 4.961, 14.128], [2.554, 5.496, 19.046]]}, "structure_after_r2SCAN": {"cell_angstrom": [10.5, 10.5, 28.0], "elements": "Si O O Si O O Si O O O O O O O O O O O Si Si O Si O O O O Si Si O O Si O O Si Si O Si O Si Si O O O O Si Si O O O O O O O Si Si O O O Si Si Si O O Si O O O Si O O O Si O O O O Hf O O O O Hf O O O O Hf O O O O O O Hf O Hf O O Hf O O O O Hf Hf Hf Hf Hf O Hf Hf Hf Hf O Hf Hf Hf O Hf O O O O Hf O Hf O O O O O O O O O O Hf O O Hf O Hf O O Li O O Li Li Li O Li O Th O O Li Th O", "tags": "001001101000110110010000100110111011001001111000011011011100100101110101111211211112112222121222212212221121211121221122111221112212122211222112111111111111111", "positions_angstrom": [[9.808, 4.388, 6.061], [6.827, 3.411, 7.855], [9.295, 6.685, 12.037], [0.954, 9.727, 6.508], [6.502, 7.398, 5.512], [5.019, 6.719, 9.798], [2.948, 4.482, 9.244], [2.878, 5.903, 8.417], [8.306, 7.516, 9.836], [0.759, 0.532, 5.522], [5.803, 4.938, 6.064], [9.678, 7.114, 7.516], [5.771, 6.327, 12.168], [4.983, 0.892, 11.713], [9.866, 4.404, 7.676], [3.038, 8.358, 9.254], [1.533, 1.608, 13.89], [4.779, 7.23, 7.349], [6.358, 0.833, 6.496], [9.201, 1.78, 10.753], [8.28, 4.0, 5.666], [10.03, 7.358, 5.953], [0.396, 3.266, 5.568], [7.738, 0.859, 7.395], [6.452, 4.065, 10.396], [0.888, 8.255, 5.827], [6.811, 3.658, 6.258], [0.211, 6.561, 11.285], [2.642, 9.942, 11.335], [4.859, 0.7, 7.212], [-0.002, 4.192, 9.145], [3.416, 7.518, 11.688], [7.621, 6.193, 14.06], [3.263, 0.778, 7.647], [5.821, 3.349, 9.084], [3.044, 4.727, 10.853], [3.914, 7.117, 8.692], [10.159, 9.804, 7.53], [6.268, 2.53, 11.363], [6.037, 6.415, 6.707], [4.265, 3.652, 8.674], [1.068, 3.686, 12.389], [5.922, 1.88, 9.795], [1.546, 3.702, 8.969], [5.008, 7.4, 11.289], [0.844, 1.93, 6.373], [7.196, 6.24, 7.866], [6.655, 10.052, 5.515], [10.175, 5.834, 5.386], [2.535, 1.964, 11.419], [0.067, 5.559, 10.026], [2.39, 1.992, 6.936], [0.866, 8.004, 10.797], [3.485, 0.771, 10.941], [7.415, 8.677, 5.909], [5.611, 8.901, 11.104], [9.558, 3.154, 9.975], [3.45, 0.792, 9.281], [9.21, 0.554, 8.042], [8.287, 7.394, 8.284], [1.24, 2.08, 12.408], [6.299, 2.237, 5.652], [8.869, 8.301, 5.265], [2.443, 8.445, 10.787], [10.222, 1.77, 7.573], [10.398, 1.393, 11.769], [7.784, 1.818, 11.555], [8.58, 7.281, 13.395], [7.6, 8.695, 7.552], [9.064, 0.549, 9.656], [2.43, 9.941, 7.176], [2.265, 4.799, 12.29], [4.745, 6.682, 15.934], [4.115, 10.448, 15.485], [3.701, 8.556, 17.411], [5.68, 9.6, 22.398], [5.248, 8.663, 15.948], [0.359, 6.708, 16.791], [2.182, 9.603, 22.4], [1.294, 1.423, 16.492], [9.666, 3.373, 18.112], [8.031, 10.195, 17.384], [5.394, 8.529, 13.961], [3.927, 7.198, 20.395], [7.979, 8.71, 12.853], [3.696, 4.605, 17.191], [3.925, 3.2, 21.971], [9.179, 7.162, 22.356], [0.429, 9.922, 20.586], [2.179, 4.348, 22.409], [9.14, 8.524, 17.977], [5.676, 1.907, 22.342], [3.871, 1.777, 17.214], [2.179, 11.037, 20.866], [0.421, 1.952, 20.386], [5.681, 11.038, 20.869], [3.925, 1.947, 20.386], [0.89, 4.362, 16.023], [9.18, 11.042, 20.872], [9.18, 9.605, 22.404], [9.248, 5.85, 18.817], [3.93, 9.92, 20.58], [7.429, 1.951, 20.39], [3.931, 8.454, 21.976], [5.632, 1.401, 15.879], [7.606, 3.385, 18.147], [0.426, 3.2, 21.976], [3.867, 3.192, 18.593], [5.674, 4.348, 22.399], [7.58, 6.767, 18.073], [-0.334, 8.413, 16.129], [0.496, 5.058, 17.936], [7.432, 8.454, 21.977], [6.005, 10.274, 17.213], [5.677, 5.788, 20.875], [2.178, 5.789, 20.882], [2.734, 10.356, 16.965], [7.435, 5.031, 17.091], [0.43, 8.456, 21.981], [9.177, 1.909, 22.347], [5.684, 6.306, 18.742], [1.78, 3.344, 18.509], [9.843, 7.547, 14.371], [9.179, 5.792, 20.883], [7.432, 7.2, 20.394], [0.448, 1.818, 18.272], [9.246, 0.675, 18.721], [4.934, 3.172, 15.215], [7.43, 4.674, 20.589], [7.433, 9.923, 20.584], [1.982, 10.9, 18.787], [2.179, 7.161, 22.352], [5.773, 3.388, 18.869], [2.175, 1.906, 22.337], [0.428, 4.675, 20.594], [5.682, 7.158, 22.347], [6.27, 9.823, 12.915], [7.37, 1.896, 16.901], [3.924, 4.671, 20.584], [7.427, 3.202, 21.976], [9.176, 4.351, 22.408], [3.911, 6.529, 17.841], [7.105, 8.115, 16.644], [0.425, 7.203, 20.398], [0.268, 5.852, 15.062], [9.159, 10.211, 15.838], [6.575, 0.642, 14.328], [0.133, 8.497, 19.129], [5.742, 10.446, 9.754], [7.119, 5.844, 10.666], [5.892, 3.319, 12.699], [8.908, 8.692, 10.975], [3.231, 4.696, 13.574], [2.574, 3.166, 15.465], [1.327, 9.367, 16.006], [1.298, 6.098, 12.39], [0.365, 0.605, 15.129], [5.625, 5.109, 14.119], [2.142, 6.01, 18.769]]}, "run_times": ["melt and quench of 2 cells with the learned potential PET-MAD, 64 runs (159 atoms): 2,558 to 6,768 s each on 4 vCPUs (AMD EPYC, Intel Xeon).", "r²SCAN relaxation, 128 runs (159 atoms): 116 to 1,027 s each on 16 vCPUs (AMD EPYC, Intel Xeon).", "HSE06 single point, 4 runs (159 atoms): 545 to 753 s each on 16 vCPUs (Intel Xeon)."]}